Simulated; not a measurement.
{"formula": "VMoRhIr", "space_group": "Pmmm", "property": "relaxed structure and formation energy", "method": {"name": "r²SCAN", "program": "dft", "known_error": "On alloys and other crystals with few anions or none in our tests, it missed measured formation enthalpies by 0.05 eV per atom and volumes by 1.5% on average. Its competing phases and elements may have used any of our builds. Put on one zero, their energies agreed within 0.13 meV per atom in nine of ten, but about one magnetic run in fifty ended in another state."}, "notes": ["A learned potential took the relaxation's first steps, and DFT finished it. No distortion of lower symmetry was looked for, except any that an order of spins or orbitals brings, so the crystal may be unstable against one.", "The values with spin–orbit coupling rest on a further run, with no atom moved. All the others leave it out.", "The hull is built from a list of measured and predicted phases of these elements, in the same method. Most of those were relaxed by a learned potential and then loosely by DFT, which in a few left the potential's cell as it was.", "In our tests the cohesive energies of 22 transition metals missed by 0.4 eV per atom on average, and a compound carries its elements' errors in proportion.", "The states at the Fermi level are averaged over about 0.1 eV.", "The formation energy is relative to bcc V, bcc Mo, fcc Rh and fcc Ir.", "Our list of phases has no other structure of this formula, so none was compared."], "values": {"formation_energy_eV_per_atom": -0.357, "energy_above_hull_meV_per_atom": 43, "cohesive_energy_eV_per_atom": 6.07, "band_gap_eV": 0.0, "states_at_fermi_level_per_eV_per_atom": 0.79, "unenhanced_sommerfeld_coefficient_mJ_per_K2_per_mol_of_atoms": 1.86, "density_g_per_cm3": 13.03, "volume_Å3_per_atom": 14.08, "magnetic_order": "none", "formation_energy_with_spin_orbit_eV_per_atom": -0.358, "band_gap_with_spin_orbit_eV": 0.0, "states_at_fermi_level_with_spin_orbit_per_eV_per_atom": 0.79, "dimensions_of_bonding": 3, "is_polar": false, "nearest_neighbours_Å": {"Mo–Ir": 2.7, "V–Rh": 2.7}, "neighbours": {"V": "4 Rh at 2.70 Å, 4 Ir at 2.70 Å and 4 Mo at 2.72 Å [cuboctahedron]", "Mo": "4 Ir at 2.70 Å, 4 Rh at 2.70 Å and 4 V at 2.72 Å [cuboctahedron]", "Rh": "4 V at 2.70 Å, 4 Mo at 2.70 Å and 4 Ir at 2.72 Å [cuboctahedron]", "Ir": "4 Mo at 2.70 Å, 4 V at 2.70 Å and 4 Rh at 2.72 Å [cuboctahedron]"}, "shortest_distances_of_other_pairs_Å": {"V–V": 3.8, "Mo–Mo": 3.8, "Rh–Rh": 3.8, "Ir–Ir": 3.8}, "lowest_mixture_of_other_formulas": [{"formula": "VIr", "space_group": "Cmmm", "share_of_atoms": 0.333, "formation_energy_eV_per_atom": -0.605, "structure_is_from": "the Materials Project"}, {"formula": "VRh3", "space_group": "P6_3/mmc", "share_of_atoms": 0.333, "formation_energy_eV_per_atom": -0.424, "structure_is_from": "the Materials Project"}, {"formula": "MoIr", "space_group": "Pmma", "share_of_atoms": 0.167, "formation_energy_eV_per_atom": -0.34, "structure_is_from": "the Materials Project"}, {"formula": "Mo", "share_of_atoms": 0.167}], "energy_above_that_mixture_meV_per_atom": 43}, "structure": {"cell": {"a": 3.796, "b": 3.85, "c": 3.854}, "sites": [["V", "1a", 0, 0, 0], ["Mo", "1g", 0, 0.5, 0.5], ["Rh", "1f", 0.5, 0.5, 0], ["Ir", "1d", 0.5, 0, 0.5]], "relaxed_in": "r²SCAN", "before_relaxation": {"source": "a calculated one from the Alexandria database", "space_group": "Pmmm", "cell": {"a": 3.826, "b": 3.874, "c": 3.888}, "sites": [["V", "1a", 0, 0, 0], ["Mo", "1g", 0, 0.5, 0.5], ["Rh", "1f", 0.5, 0.5, 0], ["Ir", "1d", 0.5, 0, 0.5]]}}, "notes_on_the_results": {"notes": ["The VRh₃ in the mixture lies 9 meV per atom below a measured form, which is in space group Pm-3m (COD 1523066).", "No lower state came from starting with parallel or opposed spins."]}, "run_times": {"relaxation_and_ground_state": ["The learned potential PET-OMat, first guess at the structure, which DFT may not use (4 atoms): 8 s on 4 vCPUs (Intel Xeon).", "r²SCAN single point, 20 runs: from 6 s (4 atoms, 588 k-points, light settings) to 19 s (8 atoms, 320 k-points, spin-polarised, light settings) on 4 vCPUs (AMD EPYC), summing to 3.6 min.", "r²SCAN relaxation (4 atoms, 640 k-points, 5 steps): 13 s on 4 vCPUs (AMD EPYC).", "r²SCAN relaxation (4 atoms, 3,456 k-points, 6 steps): 16 s on 16 vCPUs (AMD EPYC).", "r²SCAN single point with band energies (4 atoms, 700 k-points, bands at 559 k-points): 12 s on 4 vCPUs (AMD EPYC).", "r²SCAN single point with density of states (4 atoms, 2,662 k-points): 23 s on 4 vCPUs (AMD EPYC).", "r²SCAN+SOC single point with density of states (4 atoms, 2,662 k-points): 21 s on 16 vCPUs (AMD EPYC).", "Together these used 28 vCPU-minutes."]}}